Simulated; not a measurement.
{"formula": "Mg4B6O12S", "space_group": "I-43m", "property": "Seebeck coefficient against doping and temperature", "of": {"carriers": "electrons"}, "method": {"name": "Boltzmann equation at a constant relaxation time, on r²SCAN's bands with spin–orbit coupling", "program": "The DFT code and BoltzTraP2 26.3.1", "known_error": "In our only tests with gaps over 1 eV in r²SCAN, on three oxides and TiCoSb, whose gaps reach 2.2 eV, it fell short of all 14 measured coefficients, typically by a third."}, "notes": ["BoltzTraP2 interpolated the bands from 32 k-points that symmetry leaves distinct, and misses further points near the edges by about 1 meV.", "Each mass is that of one parabolic band with as many electrons and the same conductivity or Seebeck coefficient.", "While one sign of carrier conducts, the coefficient depends on how the relaxation time changes with energy, and not on its length. The second set of values has scattering in proportion to the density of states, which in doped crystals missed measurements by more, nearly always falling short, and sometimes had the wrong sign.", "The highest power factor is sought among the dopings of 10¹⁷ to 10²¹ per cm³ that give the coefficient the carriers' own sign, and leave the Fermi level within 0.5 eV of the gap.", "Doping only moves the Fermi level in the static crystal's bands, which is crude at 10²¹ per cm³. Phonon drag and polarons are left out, and whether the crystal can be so doped or so heated isn't calculated.", "The remaining notes are on the crystal's structure and ground state.", "The gap in r²SCAN is typically 20 to 30% too narrow, by our tests."], "caution": "Some of these results are doubtful; see the notes after them.", "values": {"net_doping_per_cm3": [1e+18, 1e+19, 1e+20, 1e+21], "seebeck_coefficient_microvolt_per_K": {"300 K": [-406, -215, -70, null], "600 K": [-496, -300, -126, null], "900 K": [-550, -353, -169, null]}, "seebeck_coefficient_with_scattering_by_density_of_states_microvolt_per_K": {"300 K": [-356, -171, -44, null], "600 K": [-446, -252, -87, null], "900 K": [-498, -301, -122, null]}, "conductivity_over_relaxation_time_1e18_per_ohm_m_s": {"300 K": [0.055, 0.54, 5.1, null], "600 K": [0.053, 0.52, 5.0, null], "900 K": [0.051, 0.5, 4.9, null]}, "fermi_level_above_the_conduction_band_bottom_eV": {"300 K": [-0.06, 0.01, 0.15, null], "600 K": [-0.17, -0.04, 0.13, null], "900 K": [-0.3, -0.12, 0.1, null]}, "conductivity_mass_in_electron_masses": {"300 K": [0.52, 0.52, 0.55, null], "600 K": [0.54, 0.54, 0.56, null], "900 K": [0.56, 0.56, 0.58, null]}, "seebeck_mass_in_electron_masses": {"300 K": [0.5, 0.51, 0.51, null], "600 K": [0.51, 0.51, 0.52, null], "900 K": [0.52, 0.52, 0.52, null]}, "highest_power_factor_over_relaxation_time_1e10_W_per_m_K2_s": {"300 K": 2.9, "600 K": 8.0, "900 K": 14}, "doping_at_that_power_factor_per_cm3": {"300 K": 3e+19, "600 K": 9e+19, "900 K": 2e+20}, "seebeck_coefficient_at_that_power_factor_microvolt_per_K": {"300 K": -131, "600 K": -136, "900 K": -137}, "gap_of_these_bands_eV": 6.43}, "structure": {"cell": {"a": 7.682}, "sites": [["Mg", "8c", 0.1803, 0.1803, 0.1803], ["B", "12d", 0.25, 0.5, 0], ["O", "24g", 0.1451, 0.1451, 0.4303], ["S", "2a", 0, 0, 0]], "relaxed_in": "r²SCAN", "starting_structure": "a guess, made by putting other elements into another crystal's structure, and relaxing or resizing it with learned potentials"}, "ground_state": {"method": "r²SCAN", "program": "dft", "energy_above_hull_meV_per_atom": 0, "magnetic_order": "none"}, "notes_on_the_results": {"notes": ["The bands have a gap of 6.43 eV, against a gap of 6.44 eV without spin–orbit coupling.", "Within 0.3 eV of their bottom, the conduction bands have minima at Γ (one valley).", "A null Seebeck coefficient at one doping is where the Fermi level would lie over 0.5 eV beyond the gap, which wasn't calculated."]}, "run_times": {"this_property": ["r²SCAN+SOC single point with band energies, 3 runs (23 atoms, 4×4×4 k-mesh): from 12 s (bands at 8 k-points) to 13 s (bands at 28 k-points) on 16 vCPUs, summing to 38 s.", "BoltzTraP2, band interpolation and Boltzmann transport (23 atoms, 26 bands, 32 irreducible k-points): 15 s on 4 vCPUs (AMD EPYC).", "BoltzTraP2, band interpolation and search for valleys (23 atoms, 26 bands, 32 irreducible k-points): 4 s on 4 vCPUs (AMD EPYC).", "Together these used 11 vCPU-minutes."]}}